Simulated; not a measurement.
{"formula": "Ba3Al2P4", "space_group": "Pnma", "property": "band gap under pressure", "method": {"name": "r²SCAN+rVV10, from cells of slightly less and more volume with the shape and atoms relaxed, at 0 K", "program": "dft", "known_error": "In our tests of r²SCAN on nine mostly stiff crystals without moments, the gap's dE/d ln V was on average 1.0 eV from the measured one and its dE/dP 7 meV per GPa, though a soft crystal's error per GPa can be many times that."}, "notes": ["The remaining notes are on the crystal's structure and ground state.", "The gap in r²SCAN+rVV10 is typically 20 to 30% too narrow, by our tests."], "caution": "Some of these results are doubtful; see the notes after them.", "structure": {"cell": {"a": 7.264, "b": 11.532, "c": 11.602}, "sites": [["Ba", "4c", 0.0963, 0.25, 0.2341], ["Ba", "8d", 0.0784, 0.0772, 0.8614], ["Al", "8d", 0.0582, 0.125, 0.536], ["P", "4c", 0.3074, 0.25, 0.4721], ["P", "4c", 0.4096, 0.25, 0.8308], ["P", "8d", 0.1531, 0.5568, 0.6128]], "relaxed_in": "r²SCAN+rVV10", "starting_structure": "a calculated one from the Materials Project"}, "values": {"gap_slope_with_pressure_meV_per_GPa": -20.0, "gap_slope_with_log_volume_eV": 0.94, "least_direct_gap_slope_with_log_volume_eV": 0.75, "hydrostatic_bulk_modulus_GPa": 47.2}, "ground_state": {"method": "r²SCAN+rVV10", "program": "dft", "energy_above_hull_meV_per_atom": 0, "band_gap_eV": 1.56, "magnetic_order": "none"}, "notes_on_the_results": {"notes": ["With 2% less and more volume (steps of 0.02 in ln V), and the shape and atoms relaxed, the pressure changes by +0.98 and −0.90 GPa, which is a bulk modulus of 47.2 GPa. Each 1% of volume changes a by 0.35%, b by 0.37% and c by 0.28%.", "The r²SCAN+rVV10 gap changes by −20 meV when squeezed and by +18 meV when stretched, so dE/d ln V is 0.94 eV and dE/dP is −20.0 meV per GPa.", "The least direct gap changes by −16 meV when squeezed and by +14 meV when stretched, so its dE/d ln V is 0.75 eV and its dE/dP is −15.9 meV per GPa.", "A slope of under 1 eV in the volume is within the method's error, so even its sign is unsure.", "The remaining notes are on the crystal's structure and ground state.", "An estimate puts this formula's other structure higher. It rests on a stored DFT result in the DFT code's r²SCAN, shifted by a fit to the scale of the DFT code's r²SCAN+rVV10. Only the shift depends on a structure that a learned potential relaxed."]}, "run_times": {"this_property": ["r²SCAN+rVV10 relaxation in a fixed cell, 6 runs (36 atoms, 54 k-points): from 25 s (1 step) to 54 s (4 steps) on 16 vCPUs (AMD EPYC), summing to 3.9 min.", "r²SCAN+rVV10 single point with band energies, 3 runs (36 atoms, bands at 21 k-points): from 18 s (8 k-points) to 20 s (12 k-points) on 16 vCPUs (AMD EPYC), summing to 57 s.", "Together these used 78 vCPU-minutes."]}}